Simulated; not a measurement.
{"film": "amorphous In–Ge oxide (In:Ge = 5:1)", "defect": "one added H", "series": "Added H atoms in amorphous In–Ge oxide (In:Ge = 5:1), from site to site", "method": "Plane-wave PAW DFT in our DFT code, at the one k-point (¼, ¼, ¼) and at the film's own fixed lattice. r²SCAN found the structures, with the middle of a smooth cutoff at 330 eV in the searches and then at 540 eV. HSE06, DD-PBE0 and HISS are single points at those structures, at 510 eV. DD-PBE0 has 1/ε∞ = 0.26 of exact exchange, by the film's calculated ε∞, and HISS is a double range-separated hybrid. An even number of electrons was relaxed without spin, and then tested for a lower magnetic state in r²SCAN, but in the hybrids only at saddles with a narrow gap. \"HSE06, relaxed\" is no single point, but has each structure converged again in HSE06. At each charge DFT relaxed starting structures about the site, and for a full shell that stayed there a learned potential proposed more. The lowest form at the site was taken, which needn't be the lowest in the cell. Where hops were searched, it then settled, step by step, into any lower minimum that it reaches with its electrons kept, either over less than 0.2 eV or, if that minimum is no hop away, by a way no higher than its lowest hop. Values are for the settled form unless they say otherwise. H was searched throughout one sphere, of radius 3.5 Å about an O, so its forms lie at different places. At +1 it's a hydroxyl. At −1 it was searched as H⁻ on metal, and separately as a hydroxyl beside two electrons that metals trap within 4.2 Å of the H, and a level takes the lower of those in each method unless it says otherwise. That second search mostly began by drawing two metals together as the O between them made way, or by making room for a lone pair on any Sn, Sb or Ge. It had no learned potential, hops or settling, so how fast its form arises is unknown, and charge 0 wasn't started from it. A formation energy has the Fermi level at the conduction edge, counts O from ½O₂ and H from ½H₂ at rest, and has Kumagai and Oba's correction for a charge's images. A level (q/q′) is the Fermi level at which those charges tie. Levels are counted from the same method's conduction edge in the perfect cell, with its atoms at rest, so a negative one is in the gap and a positive one in the band. That edge is at Γ, from a 2×2×2 mesh. Electrons that spread over more than a quarter of the atoms are the band's, and give no value. Atoms' shares and charges, lengths and harmonic wavenumbers are r²SCAN's. A free energy adds the ideal gas and three modes for each atom that comes or goes, and no other change in the film's vibrations or edges. To see whether the glass itself had relaxed, each full shell's form was undone, with any missing O put back in the best of up to 25 holes. A form one hop away wasn't, and may include such a gain. It's the end of one of the lowest few hops, and others may end lower. A metal counts as bonded to O and to H within 2.65 and 2.45 Å for In and 2.35 and 2.1 Å for Ge. A bond to O is broken or made if it passes that by 0.15 Å on both sides. Coordinates are in Å from the O, the vacant site, the H or the middle of two H.", "film's_making": "The film is modelled by 6 cubic and periodic cells of 155 atoms, with no surface and no hydrogen of their own. They're fully oxidised (In at +3, Ge at +4), so no cation dopes them, and they have no carriers. A learned potential cooled each from a melt, at 30 K/ps from 1,900 to 700 K, at no pressure. Its cations began mixed at random, and cells so small can't show whether they would separate. 1 more of this film's cells was dropped for beginning to crystallise. r²SCAN relaxed the cells to zero pressure, though a cube keeps a shear stress, mostly of 1 to 2 GPa, and aged them: it put a vacancy (neutral, and +2) or a proton at each O, or a hydride beside each metal atom, relaxed, undid that and relaxed again, and kept forms that were over 0.04 eV lower with no O–O or metal–metal bond. A wider search can still find lower ones. A sputtered or ALD film isn't made so, and its structure may differ.", "known_errors": "A random sample of defects was repeated, across some tens of amorphous oxides of In or Sn with various other cations. At the same structures, 34 r²SCAN levels differed in VASP by 0.03 eV, and 70 formation energies by 0.05 (root mean squares; 2 and 4% of the gap). From each method's conduction edge, 136 levels lay on average 0.53 eV higher in r²SCAN than in the RPA with G₀W₀'s edge, and 0.38 higher in HSE06 (20 and 14% of G₀W₀'s gap). DD-PBE0's and HISS's differed from the RPA's by 2 and 4% of it (root mean squares), though their gaps are 19 and 23% wider. None of those was a one-electron level, or that of a hydroxyl's own search. At 16 sites in ten oxides with other cations than In, Ga and Zn, about 50% more starts were added to r²SCAN's search for a hydroxyl at −1. Fourteen kept their energy within 0.05 eV. One came out 0.09 eV higher, and one 0.74 lower, which lowers its level by about a third of r²SCAN's gap. The following tests are of the same methods in amorphous In–Ga–Zn oxides. At 34 sites r²SCAN's search was repeated with twice the effort and another seed. Of their 60 forms, 49 kept their energy within 0.05 eV. Seven came out lower, by up to 0.4 eV (about 30% of r²SCAN's gap), and four higher, by up to 0.75. Forms in five compositions were relaxed again in cells eight times as large, in r²SCAN at the lower cutoff and with no new search. Some bare vacancies then gave their electrons to the band, and fell by 0.4 to 1.5 eV (30% of r²SCAN's gap or more), so the small cell can hold forms that a film wouldn't. They were all three neutral ones whose filled level lay within 0.3 eV of the conduction edge, three of 13 from there to 0.7, and seven of nine at +1 within 0.6, but none of 13 deeper forms. With electrons kept at the defect, 39 levels moved by 0.05 eV (root mean square; 4% of that gap), and 81 formation energies by 0.06, but 20 others, in which more than five atoms move over 0.5 Å, by 0.18 (15%). Those tests were made before the hydroxyl was searched at −1. With about twice the starts its energy stayed within 0.05 eV at 17 of 24 sites, fell at six, by up to 0.3 eV (about 25% of r²SCAN's gap), and rose at one, by 0.4. A site then also starts from the whole cell's other minima, which lowered about one in eight, by a median of 0.3 eV and up to 1.2. Others may be missed by as much. In cells eight times as large, 20 forms with two electrons trapped beside one H were relaxed again too. Five of the nine whose filled level lay over r²SCAN's conduction edge or within 0.3 eV of it gave them to the band, but none of 11 deeper ones. With their electrons kept, their levels moved by 0.05 eV (root mean square; 3% of r²SCAN's gap). With the hydroxyl, 13 r²SCAN levels differed in VASP by 0.02 eV (2% of the gap), and 11 lay on average 0.57 eV over the RPA's, HSE06's 0.36 over, DD-PBE0's 0.04 under and HISS's 0.06 over (19, 12, 1 and 2% of G₀W₀'s gap). The correction for images puts its whole charge at the H, which by a model of two point charges lowers its level by about 0.02 eV.", "lab_check": "Nothing that this method gives for defects in this film has been checked against measurements. Against six measured amorphous oxides with Sn or Mg, HSE06's gaps were on average 31% too narrow, and HISS's and DD-PBE0's 12 and 15% off (root mean squares). What follows is of the same method in oxides of In, Ga and Zn alone. We found no measured thermodynamic level or formation energy of this defect in an amorphous film, so those and their trends with composition are unchecked. r²SCAN and HSE06 make H a shallow donor in crystalline ZnO, In₂O₃ and β-Ga₂O₃, as H or muonium is observed to be, while DD-PBE0 and HISS put its (+1/−1) level 0.3 eV under β-Ga₂O₃'s conduction edge. In dense amorphous InGaZnO₄ each method makes the lowest H⁺ stabler than the lowest H⁻ up to the conduction edge, in all eight cells, and in HSE06 no neutral atom was stable at any of 58 sites, as measured carriers and muons imply. A hydroxyl beside two trapped electrons, which was searched after that check, is stabler than the cell's lowest H⁺ at the edge in one of them in DD-PBE0 and HISS, and in none in r²SCAN or HSE06. With no bar set, H⁻'s filled level there (at the 50 or so sites where it stood out from the valence band) was on average 27% shallower in HSE06 than a measured state that grows with H but may be OH's, and 3 to 6% deeper in HISS and DD-PBE0. Five of hydrogen's harmonic wavenumbers in crystalline ZnO and In₂O₃ were 5.3% from measured ones in r²SCAN (root mean square, with the stretches' anharmonicity taken out), which just misses our bar of 5%. HSE06's gap of amorphous InGaZnO₄ is 21% under measured ones, and DD-PBE0's and HISS's are 8 to 9% over.", "cell": {"atoms": "In50 Ge10 O95", "side_Å": 12.77, "film's_density_g/cm³": 6.45}, "site": "cell 5, site 136, an O that was chosen at random, apart from its cell's others, but its defect then led to a lower form of the cell, in which it needn't be a typical one", "cell's_gap_eV": {"r²SCAN": 1.16, "HSE06": 2.16, "DD-PBE0": 2.95, "HISS": 3.1, "HSE06, relaxed": 2.29}, "calculated_static_permittivity_in_the_correction": 15.0, "charges": [{"charge": "+1", "starting_structures": "59, of which 12 went to another place or bonding", "hydrogen_is": "a hydroxyl", "hydrogen": [{"nearest_O_Å": 0.979, "next_O_Å": 1.81, "between_those_O_Å": 2.78, "nearest_O's_metals": "In at 2.09 Å (6 O), In at 2.23 Å (6 O), In at 2.50 Å (6 O)", "Bader_charge_e": 0.62}], "from_the_chosen_site_Å": 2.11, "film's_change": {"furthest_move": "In by 1.47 Å", "move_over_0.5_Å": "4 In, 9 O and 1 Ge", "bonds_broken": "9 In–O and 1 Ge–O", "bonds_made": "11 In–O and 1 Ge–O"}, "atoms_within_3.5_Å_xyz": "H 0.00 0.00 0.00; O 0.61 0.69 -0.34; O -1.03 -1.43 0.42; O 1.53 -1.19 1.57; In -0.08 1.47 -2.15; In 2.66 -0.12 0.02; Ge 0.21 -2.27 1.37; O -2.23 1.09 -1.13; In -2.81 -0.44 0.21; In 0.97 2.74 1.06; O -0.26 2.03 2.62; O 2.55 -1.43 -1.59; O 2.71 1.58 1.32", "H's_wavenumbers_cm⁻¹": [3446, 1065, 792], "formation_energy_eV": {"r²SCAN": -1.87, "HSE06": -1.9, "DD-PBE0": -1.58, "HISS": -1.81, "HSE06, relaxed": -1.76}, "of_which_the_images'_correction_in_r²SCAN_eV": 0.02}, {"charge": "0", "searched_without": "any start from the hydroxyl beside trapped electrons, which with one electron may be a form too, and the lowest", "starting_structures": "2, of which 2 gave electrons to the conduction band", "no_form": "r²SCAN found none here, and the hybrids weren't tried."}, {"charge": "−1", "searched_as": "H⁻ on metal", "starting_structures": "46, of which 8 went to another place or bonding and 14 gave electrons to the conduction band", "hydrogen_is": "H on metal", "hydrogen": [{"nearest_O_Å": 2.503, "its_metals": "In at 1.89 Å (5 O), In at 1.92 Å (5 O)", "Bader_charge_e": -0.49}], "from_the_chosen_site_Å": 2.87, "film's_change": {"furthest_move": "O by 1.99 Å", "move_over_0.5_Å": "2 O and 1 In", "bonds_broken": "1 In–O and 1 Ge–O", "bonds_made": "1 In–O"}, "atoms_within_3.5_Å_xyz": "H 0.00 0.00 0.00; In 1.43 0.30 -1.20; In -1.57 0.42 1.02; In 0.22 -2.34 0.70; O 1.22 -1.83 -1.19; O -2.52 -0.17 -0.84; O 1.56 -1.16 1.86; O -1.36 -1.44 1.82; O 1.85 1.98 0.31; O -0.04 1.37 2.41; O 0.16 2.03 -1.93; O -1.61 2.31 0.09; Ge 1.28 0.29 2.77; In -2.01 1.64 -1.97; In 0.31 3.29 -0.05; O 3.48 0.13 -0.23", "H's_wavenumbers_cm⁻¹": [1609, 834, 670], "highest_filled_Kohn–Sham_level_with_over_8%_on_H,_where_near_or_over_the_valence_edge_eV": {"r²SCAN": -1.07, "HSE06": -1.91, "DD-PBE0": -2.68, "HISS": -2.75, "HSE06, relaxed": -1.88}, "formation_energy_eV": {"r²SCAN": 1.47, "HSE06": 1.44, "DD-PBE0": 1.09, "HISS": 1.09, "HSE06, relaxed": 1.43}, "of_which_the_images'_correction_in_r²SCAN_eV": 0.08, "to_add_for_a_free_energy_eV": {"for its H, against 0.05 bar of H₂": {"100 °C": 0.31}}}, {"charge": "−1", "searched_as": "a hydroxyl beside two trapped electrons", "starting_structures": "117, of which 53 gave electrons to the conduction band, 6 trapped their charge elsewhere in the film and 4 went to another place or bonding", "hydrogen_is": "a hydroxyl", "hydrogen": [{"nearest_O_Å": 1.021, "next_O_Å": 1.47, "between_those_O_Å": 2.47, "nearest_O's_metals": "In at 2.07 Å (4 O), In at 2.13 Å (5 O)", "Bader_charge_e": 0.63}], "trapped_electrons": {"of_the_highest_filled_level": "Ge with 3 O has 28% (and gains 1.01 e)"}, "from_the_chosen_site_Å": 2.93, "film's_change": {"furthest_move": "O by 1.49 Å", "move_over_0.5_Å": "3 O and 1 In", "bonds_broken": "3 In–O and 1 Ge–O", "bonds_made": "1 In–O"}, "atoms_within_3.5_Å_xyz": "H 0.00 0.00 0.00; O -0.39 -0.43 -0.84; O 0.84 0.33 1.17; In 1.70 -1.57 0.91; In -2.34 0.25 -0.87; In 1.13 -0.29 -2.33; Ge 0.15 1.56 2.15; O -1.33 1.93 1.36; O 2.20 -1.69 -1.20; O -0.06 -2.86 1.20; O -3.10 -0.46 0.90; O 0.55 1.69 -2.80; O 2.45 2.30 -0.67", "H's_wavenumbers_cm⁻¹": [2603, 1353, 994], "trapped_electrons'_Kohn–Sham_level_eV": {"r²SCAN": -0.54, "HSE06": -1.17, "DD-PBE0": -1.92, "HISS": -1.83, "HSE06, relaxed": -1.21}, "formation_energy_eV": {"r²SCAN": 0.43, "HSE06": 0.31, "DD-PBE0": -0.03, "HISS": -0.01, "HSE06, relaxed": 0.31}, "of_which_the_images'_correction_in_r²SCAN_eV": 0.13, "relaxed_at_+1,_in_r²SCAN_at_the_lower_cutoff": {"over_the_form_given_at_+1_eV": 0.98, "film's_furthest_atom_from_its_first_place_Å": 1.64}}], "level_(+1/−1)_from_the_conduction_edge_eV": {"r²SCAN": 1.15, "HSE06": 1.1, "DD-PBE0": 0.78, "HISS": 0.9, "HSE06, relaxed": 1.04}, "that_level_with_each_form_at_−1_eV": {"searched as H⁻ on metal": {"r²SCAN": 1.67, "HSE06": 1.67, "DD-PBE0": 1.34, "HISS": 1.45, "HSE06, relaxed": 1.6}, "searched as a hydroxyl beside two trapped electrons": {"r²SCAN": 1.15, "HSE06": 1.1, "DD-PBE0": 0.78, "HISS": 0.9, "HSE06, relaxed": 1.04}}, "stable_charge_at_the_conduction_edge,_before_any_hop": {"r²SCAN": "+1", "HSE06": "+1", "DD-PBE0": "+1", "HISS": "+1", "HSE06, relaxed": "+1"}, "those_methods_agree_on_it": true, "repeats": [{"method": "Exact exchange with RPA correlation in our DFT code, on r²SCAN's orbitals, with a screening cutoff of 200 eV and at the same k-point and structures. The program warns of so coarse a mesh, but in one InGaZnO₄ cell a 2×2×2 one moved a level and two barriers by under 0.01 eV (about 1% of a barrier). The gap and the edge are G₀W₀'s, on r²SCAN, with a 2×2×2 mesh and a screening cutoff of 100 eV, and the images' correction is r²SCAN's.", "cell's_gap_eV": 2.4, "level_(+1/−1)_with_the_first_form_at_−1,_from_the_conduction_edge_eV": 1.25}], "notes": ["Adding this defect and undoing it lowered the cell by 0.07 eV in r²SCAN, so the search began again from the lower cell, in which the chosen O may have moved, and all values are counted from that.", "In the first form at −1, the film doesn't go back once the defect is undone, but in r²SCAN stays 0.21 eV over where it began."], "note_on_the_runs": "A run of rough relaxations has up to four, with the time of all and the steps of the longest.", "run_times": ["rough r²SCAN relaxations of a search, in our DFT code, 97 runs (155 to 156 atoms): 59 to 1,485 s each on 4 vCPUs (AMD EPYC, AMD EPYC 9755, Intel Xeon).", "relaxations with a learned potential, and not DFT, 4 runs (156 atoms): 5 to 8 s each on one shared H100.", "r²SCAN relaxation and single point, in our DFT code, 7 runs (155 to 156 atoms): 140 to 471 s each on 8 vCPUs (AMD EPYC, AMD EPYC 9755, Intel Xeon).", "single points in HSE06, DD-PBE0, HISS, with the search for lower states, in our DFT code, 4 runs (155 to 156 atoms): 40 to 70 s each on one H100.", "HSE06 relaxation and single point, in our DFT code, 4 runs (155 to 156 atoms): 22 to 31 s each on one H100.", "r²SCAN force constants by finite differences, in our DFT code, 3 runs (156 atoms): 463 to 1,069 s each on 8 vCPUs (Intel Xeon).", "the molecule H₂ in each method, in our DFT code (2 atoms): 46 s on one H200.", "single point with r²SCAN, then GW, in our DFT code (155 atoms): 46 s on one H100.", "single point with r²SCAN, then the RPA, in our DFT code, 2 runs (156 atoms): 83 to 86 s each on one H100.", "single points in r²SCAN, HSE06, DD-PBE0, HISS, with the search for lower states, in our DFT code (155 atoms): 115 s on one H100.", "single points in HSE06, with the search for lower states, in our DFT code (155 atoms): 46 s on one H100."]}